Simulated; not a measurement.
{"material": "amorphous Ta₇₇Si₂₃ oxide", "nominal_atomic_percent": {"O": 70.46, "Si": 6.79, "Ta": 22.75}, "how_its_cells_were_made": "The learned potential PET-MAD-S 1.6 cooled 6 melts of about 99 atoms (starting temperature 4200 to 4400 K) at 92 to 98 K/ps, with its pressure corrected to DFT's, to 45% of their starting temperature, and then to 300 K in a few ps. VASP, in r²SCAN+rVV10 without spin, then relaxed each glass's atoms and volume at 0 K. Springs kept the hot anions from pairing. So fast a quench leaves more disorder than a real glass has, and the composition may really crystallise or unmix.", "cell": "Number 1 of 6. One cell's values scatter about the glass's.", "atoms_in_the_cell": {"O": 69, "Si": 7, "Ta": 22}, "structure": {"method": "A learned potential's quench, last relaxed in r²SCAN+rVV10 by our DFT code.", "cubic_cell_side_angstrom": 11.355, "positions_angstrom": {"O": [[10.07, 1.66, 3.41], [5.38, 6.34, 11.22], [7.62, 5.41, 0.04], [10.49, 3.68, 0.8], [0.7, 4.31, 2.81], [4.27, 5.09, 1.57], [3.72, 2.06, 2.34], [1.42, 10.8, 0.22], [10.41, 0.81, 11.22], [1.92, 6.42, 0.91], [1.91, 3.81, 0.7], [4.31, 3.75, 7.76], [10.65, 6.38, 1.93], [3.44, 1.56, 11.2], [10.58, 2.94, 9.44], [2.08, 5.03, 5.93], [8.59, 10.89, 2.92], [0.01, 8.37, 3.51], [7.92, 2.67, 10.22], [5.5, 1.92, 9.55], [11.21, 9.92, 9.47], [6.41, 4.36, 6.25], [4.96, 2.07, 4.88], [5.28, 10.17, 9.77], [1.09, 1.44, 2.13], [6.72, 0.57, 11.33], [6.35, 5.2, 8.69], [8.75, 6.61, 9.31], [5.46, 7.55, 8.9], [0.01, 7.57, 8.28], [4.48, 4.67, 4.3], [4.53, 6.13, 6.79], [5.85, 3.18, 0.53], [8.83, 10.14, 0.36], [5.39, 10.23, 4.25], [2.17, 6.98, 4.16], [8.09, 10.58, 8.96], [10.75, 3.58, 5.03], [9.97, 5.17, 7.29], [0.75, 4.78, 8.33], [6.74, 4.15, 2.9], [10.0, 9.8, 7.19], [3.31, 1.29, 7.68], [7.57, 10.86, 6.32], [3.53, 10.89, 2.32], [3.22, 0.23, 5.07], [6.66, 9.49, 1.74], [7.72, 2.42, 4.57], [8.98, 8.35, 2.34], [3.9, 4.02, 10.37], [4.16, 8.19, 1.85], [7.18, 8.37, 10.61], [6.26, 1.0, 2.9], [11.21, 6.31, 5.22], [6.43, 6.74, 2.36], [1.84, 2.56, 9.5], [8.42, 2.16, 1.34], [7.1, 8.38, 4.49], [4.84, 9.35, 7.0], [0.94, 11.15, 6.86], [1.64, 2.2, 4.73], [11.1, 8.79, 0.93], [0.97, 8.56, 5.93], [3.4, 8.08, 10.43], [4.64, 7.53, 4.47], [0.78, 2.63, 7.11], [7.54, 8.62, 7.23], [11.17, 5.65, 10.62], [2.36, 9.23, 8.28]], "Si": [[0.75, 7.55, 4.68], [0.64, 3.16, 8.65], [5.4, 4.9, 7.42], [8.45, 9.96, 7.44], [8.26, 9.71, 1.88], [6.51, 2.1, 10.81], [10.54, 7.95, 2.2]], "Ta": [[9.62, 2.49, 11.06], [6.14, 3.47, 4.62], [0.57, 9.36, 7.59], [0.17, 4.73, 6.23], [3.68, 3.39, 0.82], [4.56, 0.58, 3.64], [8.21, 1.4, 3.0], [0.45, 5.15, 1.03], [2.49, 0.63, 1.24], [6.37, 9.44, 5.87], [4.24, 8.92, 8.8], [10.98, 10.34, 11.19], [3.66, 7.01, 0.55], [2.08, 1.11, 6.29], [7.09, 10.23, 10.49], [6.31, 5.13, 1.35], [6.92, 6.57, 9.9], [0.3, 2.66, 3.55], [3.55, 6.0, 5.13], [3.77, 2.56, 9.13], [5.71, 8.3, 3.12], [10.52, 6.07, 8.88]]}}, "density": {"method": "The volume that VASP's r²SCAN+rVV10 gave after the learned potential's quench.", "known_error": "It was 4% from the measured density (root mean square) in 45 oxide glasses and dense films.", "g_per_cm3": 5.99}, "thermal_conductivity": {"method": "Calculated by the harmonic theory of Allen and Feldman, in r²SCAN+rVV10 without spin, by our plane-wave PAW DFT code. That relaxed the cell's atoms again at its volume, to 0.003 eV/Å, and found its force constants by perturbation theory, at 500 eV and Γ. They were interpolated to 4×4×4 wavevectors, with the long-ranged forces of the Born charges. A mode's diffusivity sums its couplings to the others by the heat flux, and we gave that sum's delta function a Gaussian's standard deviation of 1.2 meV, which is four spacings of the lower half of the modes. The modes have Bose–Einstein statistics, and the structure is frozen at every temperature. Anharmonicity, the long free paths of sound waves, any electrons' heat and a film's interfaces are left out.", "known_error": "It usually reads low, and it failed its check on films. For about 55 bulk oxide glasses at room temperature, it gave a median 0.8 of the measured value, and 0.65 to 1.1 for eight in ten. About a quarter of those were measured as diffusivities, which we multiplied by our own heat capacities. For 19 oxide and nitride films the median was 0.8 too, but that range was 0.5 to 1.6, and it predicted the changes between one laboratory's films no better than assuming none. In–Zn and In–Ga–Zn oxides read 0.45 to 0.75, and no oxide of Hf or Zr could be checked. Other temperatures are nearly unchecked, and the cold values can be much lower still, as Si₃N₄'s was at 100 K.", "at_300_k_w_per_m_k": 0.614, "along_x_y_and_z_at_300_k_w_per_m_k": [0.629, 0.565, 0.648], "by_temperature_w_per_m_k": {"100 K": 0.33, "150 K": 0.438, "200 K": 0.514, "250 K": 0.57, "300 K": 0.614, "400 K": 0.674, "500 K": 0.711, "600 K": 0.735}}, "dielectric_response": {"method": "Perturbation theory in r²SCAN+rVV10 by our DFT code, on a shifted 2×2×2 mesh, with the ions' part from the harmonic modes at Γ. One soft mode can dominate that part in a cell.", "known_error": "These weren't themselves checked against measurements. In 356 oxide cells both constants were a median 2% above those of a method in VASP, whose static constant erred by about 25% against measured oxides. That one was 1.6 to 1.8 times too high for five of nine films with much La or Zr, and only 0.4 to 0.6 of the four highest measured constants, those of Nb₂O₅, SrTa₂O₆, LaLuO₃ and a bismuth borate.", "electronic_dielectric_constant": 3.59, "static_dielectric_constant": 17.6, "mean_born_charges_e": {"O": -2.3, "Si": 3.78, "Ta": 6.01}}, "run_times": ["r²SCAN+rVV10 relaxation, perturbation theory with a field and Allen–Feldman sums in our DFT code (98 atoms): 499 s on 16 vCPUs (AMD EPYC)."]}